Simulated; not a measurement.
{"formula": "Bi2ZnO6", "space_group": "P-31m", "property": "effective masses", "method": {"name": "r²SCAN without spin–orbit coupling or phonons, as the bare bands' conductivity masses, averaged over each edge's carriers at 300 K", "program": "The DFT code and BoltzTraP2 26.3.1"}, "notes": ["A carrier's mass is the harmonic mean over directions.", "The distance to the next band is the least at one k-point, among the states within 0.1 eV of the edge.", "Spin–orbit coupling on its heavy atoms can change the masses markedly.", "Coordinates of k are in the reciprocal axes of the conventional cell.", "The remaining notes are on the crystal's structure and ground state.", "The gap of an oxide of Zn, Cd, In or tetravalent Sn in r²SCAN is often half the real one."], "caution": "Some of these results are doubtful; see the notes after them.", "values": {"electron_mass_mₑ": 0.12, "electron_masses_by_direction_mₑ": {"in the ab plane": 0.16, "along c": 0.081}, "electron_density_of_states_mass_mₑ": 0.12, "effective_density_of_conduction_states_at_300_K_per_cm3": 9.8e+17, "conduction_bottom_at": "Γ", "distance_to_the_next_conduction_band_eV": 3.17, "hole_mass_mₑ": 3.7, "hole_masses_by_direction_mₑ": {"in the ab plane": 12, "along c": 1.6}, "hole_density_of_states_mass_mₑ": 13, "effective_density_of_valence_states_at_300_K_per_cm3": 1.2e+21, "valence_top_at": "near k = (0.57, −0.13, 0.31)", "distance_to_the_next_valence_band_eV": 0.02}, "structure": {"cell": {"a": 5.451, "c": 4.469}, "sites": [["Bi", "2c", "1/3", "2/3", 0], ["Zn", "1b", 0, 0, 0.5], ["O", "6k", 0.3397, 0, 0.2492]], "relaxed_in": "r²SCAN", "starting_structure": "a calculated one from the Alexandria database"}, "ground_state": {"method": "r²SCAN", "program": "dft", "energy_above_hull_meV_per_atom": 162, "magnetic_order": "none"}, "notes_on_the_results": {"notes": ["The gap of these bands, 0.12 eV, is well under HSE06's with spin–orbit coupling, 1.20, so a light band's mass is probably too light.", "The remaining notes are on the crystal's structure and ground state.", "Another structure of this formula, one built by analogy with a form of Bi₂MgO₆, in space group P4_2/mnm, lies 114 meV per atom below the crystal."], "on_the_method": {"known_error": "We have no test on bands as narrow as its holes', whose masses depend strongly on the functional, and whose real carriers often hop as small polarons."}}, "run_times": {"this_property": ["r²SCAN single point with band energies, 3 runs (9 atoms, 252 k-points): from 7 s (bands at 1 k-point) to 12 s (bands at 70 k-points) on 4 vCPUs (AMD EPYC), summing to 28 s.", "r²SCAN single point with band energies, 4 runs (9 atoms, 252 k-points): from 4 s (bands at 281 k-points) to 10 s (bands at 320 k-points) on 16 vCPUs (AMD EPYC), summing to 27 s.", "BoltzTraP2, band interpolation and Boltzmann transport (9 atoms, 5 bands, 612 irreducible k-points): 46 s on 4 vCPUs (AMD EPYC).", "Together these used 12 vCPU-minutes."]}}